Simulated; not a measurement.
{"formula": "BaBrF", "space_group": "P4/nmm", "property": "spin–orbit splittings at the band edges", "method": {"name": "r²SCAN with spin–orbit coupling", "program": "dft", "known_error": "In our tests on 11 semiconductors with no atom heavier than tellurium, r²SCAN's split-off energies were typically 5% under the measured ones (in Carrier and Wei, arXiv:cond-mat/0403409), while its gaps are usually too narrow, and its spin splittings have had only one test against measurement (Sakano et al., arXiv:1205.3005)."}, "notes": ["The bands, and so the gap, were made self-consistent with spin–orbit coupling, with no atom moved.", "The crystal has an inversion, which with time reversal keeps every level twofold, so no band's spins are split.", "The remaining notes are on the crystal's structure and ground state.", "The gap of a halide in r²SCAN+rVV10 is typically 25 to 35% too narrow, by our tests."], "values": {"r²SCAN_gap_without_the_coupling_eV": 5.38, "r²SCAN_gap_with_the_coupling_eV": 5.2, "valence_top_at": "Γ", "conduction_bottom_at": "Γ", "valence_split_off_energy_eV": 0.53, "valence_spin_splitting_meV": 0, "valence_spin_splitting_coefficient_α_eV_Å": 0, "conduction_spin_splitting_meV": 0, "conduction_spin_splitting_coefficient_α_eV_Å": 0}, "measured": ["Measured: band gap 8.3 eV (excitation spectrum threshold).", "Measured: optical gap 7.6 eV (excitation spectrum threshold)."], "structure": {"origin_choice": 2, "cell": {"a": 4.497, "c": 7.394}, "sites": [["Ba", "2c", 0.25, 0.25, 0.1913], ["Br", "2c", 0.25, 0.25, 0.6506], ["F", "2a", 0.75, 0.25, 0]], "relaxed_in": "r²SCAN+rVV10", "starting_structure": "a measured one from the Crystallography Open Database"}, "ground_state": {"method": "r²SCAN+rVV10", "program": "dft", "energy_above_hull_meV_per_atom": 0, "magnetic_order": "none"}, "notes_on_the_results": {"notes": ["Without the coupling, the valence edge at Γ has three levels within 29 meV. With it, the second pair of levels there lies 26 meV lower than the first, and the third 547 meV lower. That fits one threefold level which the crystal field has split, with a split-off energy of 534 meV, though the levels' orbitals weren't examined.", "Without the coupling, the conduction edge isn't a threefold level that lies clear of the other bands, so it gets no split-off energy."]}, "run_times": {"this_property": ["r²SCAN single point, 2 runs (6 atoms): 6 s (75 k-points) and 7 s (294 k-points) on 4 vCPUs (AMD EPYC).", "r²SCAN single point with band energies, 2 runs (6 atoms, 75 k-points): 4 s (bands at 3 k-points) and 9 s (bands at 63 k-points) on 4 vCPUs (AMD EPYC).", "r²SCAN+SOC single point with band energies (6 atoms, 75 k-points, with a search for the band edges over many further k-points): 5 s on 16 vCPUs (AMD EPYC).", "Together these used 3.1 vCPU-minutes."]}}